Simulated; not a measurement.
{"formula": "SrP2O6", "space_group": "C2/c", "property": "band gap", "method": {"name": "HSE06, without phonons or spin–orbit coupling, but for the values that name the coupling", "program": "dft"}, "structure": {"cell": {"a": 10.618, "b": 10.648, "c": 4.601, "beta": 97.13}, "sites": [["Sr", "4e", 0, 0.1413, 0.25], ["P", "8f", 0.2277, 0.4177, 0.1731], ["O", "8f", 0.1293, 0.0847, 0.7742], ["O", "8f", 0.1555, 0.3047, 0.2335], ["O", "8f", 0.1819, 0.4619, 0.846]], "relaxed_in": "r²SCAN", "starting_structure": "a calculated one from the Alexandria database"}, "values": {"band_gap_eV": 7.59, "gap_type": "direct", "valence_top_at": "Γ", "conduction_bottom_at": "Γ", "least_direct_gap_eV": 7.59, "band_gap_with_spin_orbit_eV": 7.59}, "measured": ["Measured on Sr(PO3)2 (amorphous): optical gap 6.8 eV (VUV transmission edge).", "Measured on Sr(PO3)2 (amorphous): optical gap 6.8 eV (metaphosphate glass, thin sample, edge at 180 nm, VUV transmission edge)."], "ground_state": {"method": "r²SCAN", "program": "dft", "energy_above_hull_meV_per_atom": 22, "band_gap_eV": 6.45, "magnetic_order": "none"}, "notes_on_the_results": {"notes": ["Spin–orbit coupling doesn't change the gap in r²SCAN on this structure, and so is taken not to change HSE06's.", "The remaining notes are on the crystal's structure and ground state.", "The crystal lies 22 meV per atom above another structure of this formula, a measured one (COD 8104077) in space group P2_1/c."], "on_the_method": {"known_error": "In our tests on 19 crystals other than halides to which it gave over 6 eV, HSE06 missed the measured gap, mostly an edge of absorption, by 0.65 eV on average, and was usually too narrow."}}, "run_times": {"this_property": ["HSE06 single point with band energies (18 atoms, 24 k-points, bands at 2 k-points): 14 s on 16 vCPUs (AMD EPYC).", "r²SCAN+SOC single point with band energies (18 atoms, 36 k-points, with a search for the band edges over many further k-points): 14 s on 16 vCPUs (AMD EPYC).", "Together these used 7.5 vCPU-minutes.", "Of these, the runs added for a study of the band edges with spin–orbit coupling (methods run: r²SCAN+SOC) used 3.7 vCPU-minutes.", "A calculation may also rest on runs that weren't added for it."]}}